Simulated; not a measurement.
{"formula": "C6H12MnO14P2", "space_group": "P-1", "property": "band gap and magnetic moments under pressure", "method": {"name": "r²SCAN+U+rVV10 (U = 1.7 eV on Mn), from cells of slightly less and more volume with the shape and atoms relaxed, at 0 K", "program": "dft", "known_error": "In our tests of r²SCAN on nine mostly stiff crystals without moments, the gap's dE/d ln V was on average 1.0 eV from the measured one and its dE/dP 7 meV per GPa, though a soft crystal's error per GPa can be many times that, and those tests say nothing of a magnet's slopes."}, "notes": ["Its molecules, chains or layers are only weakly bound to one another, so the modulus, and any slope per GPa, is rough.", "The remaining notes are on the crystal's structure and ground state.", "In our tests on oxides of divalent Mn or Ni, the gap in r²SCAN with a U was mostly too narrow, by up to 1.8 eV.", "r²SCAN+U+rVV10 can choose the wrong magnetic order, or give one to a crystal that really has none."], "caution": "The crystal's structure or ground state is in some doubt; see the notes after the results.", "values": {"gap_slope_with_pressure_meV_per_GPa": -159, "gap_slope_with_log_volume_eV": 3.24, "least_direct_gap_slope_with_log_volume_eV": 3.22, "log_moment_slope_with_log_volume": 0.0, "hydrostatic_bulk_modulus_GPa": 20.4}, "structure": {"cell": {"a": 5.222, "b": 5.422, "c": 11.547, "alpha": 83.24, "beta": 87.37, "gamma": 85.91}, "sites": [["Mn", "1a", 0, 0, 0], ["H", "2i", -0.0074, 0.9456, 0.3948], ["H", "2i", 0.2537, 0.0189, 0.2847], ["H", "2i", 0.2404, 0.1786, 0.7821], ["H", "2i", 0.3988, 0.7876, 0.8269], ["H", "2i", 0.4451, 0.1478, 0.8794], ["H", "2i", 0.4898, 0.7134, 0.4881], ["C", "2i", 0.007, 0.6827, 0.6743], ["C", "2i", 0.0874, 0.0814, 0.3352], ["C", "2i", 0.2322, 0.5993, 0.6025], ["P", "2i", 0.2675, 0.4738, 0.138], ["O", "2i", 0.0848, 0.5122, 0.2536], ["O", "2i", 0.1644, 0.2846, 0.0732], ["O", "2i", 0.2853, 0.7373, 0.0817], ["O", "2i", 0.2979, 0.069, 0.8502], ["O", "2i", 0.2969, 0.3757, 0.6017], ["O", "2i", 0.3479, 0.7795, 0.5413], ["O", "2i", 0.4624, 0.6154, 0.8123]], "relaxed_in": "r²SCAN+U+rVV10 (U = 1.7 eV on Mn)", "starting_structure": "a measured one from the Crystallography Open Database"}, "ground_state": {"method": "r²SCAN+U+rVV10", "program": "dft", "energy_above_hull_meV_per_atom": 132, "band_gap_eV": 2.67, "magnetic_order": "ferromagnetic", "kind_of_order_is_decided_in_this_method": false}, "notes_on_the_results": {"notes": ["With 2% less and more volume (steps of 0.02 in ln V), and the shape and atoms relaxed, in the same magnetic order, the pressure changes by +0.44 and −0.37 GPa, which is a bulk modulus of 20.4 GPa. Each 1% of volume changes a by 0.20%, b by 0.09% and c by 0.75%, and the angles too.", "The r²SCAN+U+rVV10 gap changes by −65 meV when squeezed and by +65 meV when stretched, so dE/d ln V is 3.24 eV and dE/dP is −158.7 meV per GPa.", "The least direct gap changes by −64 meV when squeezed and by +64 meV when stretched, so its dE/d ln V is 3.22 eV and its dE/dP is −157.8 meV per GPa.", "The integral of the spin density's size, which is 0.14 μB per atom, changes by 0.00% when squeezed and by 0.00% when stretched, so d ln m/d ln V is 0.00. The net moment doesn't change.", "The remaining notes are on the crystal's structure and ground state.", "Its volume ends 6% smaller than in the measured structure from which it began. The calculation leaves out thermal and zero-point expansion.", "The magnetic order is undecided, since the lowest states are too close to rank with confidence."]}, "run_times": {"this_property": ["r²SCAN+U+rVV10 relaxation in a fixed cell, 11 runs (35 atoms, 128 k-points, spin-polarised): from 26 s (1 step) to 2.5 min (11 steps) on 16 vCPUs (AMD EPYC), summing to 19 min.", "r²SCAN+U+rVV10 single point with band energies, 3 runs (35 atoms, 128 k-points, bands at 55 k-points, spin-polarised): 25 to 45 s each on 16 vCPUs (AMD EPYC), summing to 1.8 min.", "Together these used 5.6 vCPU-hours."]}}